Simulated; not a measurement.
{"formula": "LiZnI3", "space_group": "P-1", "property": "refractive index and optical absorption", "method": {"name": "r²SCAN+rVV10 by independent particles, moved to HSE06's gap, without excitons, local fields, phonons or spin–orbit coupling", "program": "dft", "known_error": "In our tests on 54 crystals with direct gaps over 1.2 eV, it missed the refractive index measured below the gap by 3% on average, while Abbe numbers were about a quarter too high, and absorption near the edge was often only half the measured."}, "notes": ["Local fields would lower the index and the absorption most for light polarised perpendicular to its layers. In our tests on four layered semiconductors, that index less the one within the layers was 0.2 to 0.6 too high, so a large birefringence may be half the real one, and a small one many times too small or of the wrong sign. If p, d or f levels of I form a band edge, spin–orbit coupling mixes them, which can brighten a weak or forbidden transition, though not one that parity forbids, and can shrink the spread between polarisations.", "The onsets rest on HSE06's gap, which is too narrow in such halides, and leave out excitons, which lower a real edge and so take back part of that error. In our tests on five, that gap lay from 1.5 eV under the measured edge of absorption to 0.3 above it.", "Coordinates of k are in the reciprocal axes of the conventional cell.", "The remaining notes are on the crystal's structure and ground state.", "The gap of a halide in r²SCAN+rVV10 is typically 25 to 35% too narrow, by our tests.", "With spin–orbit coupling a gap in r²SCAN+rVV10 is usually too narrow, so it needn't be nearer the real one than the gap without."], "caution": "Some of these results are doubtful; see the notes after them.", "values": {"refractive_index_at_long_wavelengths": 1.95, "electronic_permittivity": 3.81, "refractive_index_at_589_nm": 2.01, "refractive_index_at_589_nm_by_polarisation": {"at 33° from c": 1.98, "at 31° from a": 2.01, "at 46° from b": 2.04}, "birefringence_at_long_wavelengths": 0.057, "birefringence_at_589_nm": 0.065, "abbe_number": 23, "onset_of_direct_absorption_at_1_per_μm_eV": 4.45, "onset_above_band_gap_eV": 0.32, "onset_of_direct_absorption_at_10_per_μm_eV": 4.86, "direct_absorption_at_589_nm_per_μm": 0, "efficiency_of_an_ideal_solar_cell_0.5_μm_thick_by_direct_absorption_percent": 0.0}, "structure": {"cell": {"a": 7.585, "b": 7.54, "c": 7.154, "alpha": 91.98, "beta": 89.44, "gamma": 119.42}, "sites": [["Li", "2i", 0.1892, 0.1568, 0.1446], ["Zn", "2i", 0.1863, 0.5142, 0.8551], ["I", "2i", 0.1747, 0.1736, 0.7546], ["I", "2i", 0.1716, 0.518, 0.2324], ["I", "2i", 0.4762, 0.8341, 0.7274]], "relaxed_in": "r²SCAN+rVV10", "starting_structure": "a calculated one from the Alexandria database"}, "ground_state": {"method": "r²SCAN+rVV10", "program": "dft", "energy_above_hull_meV_per_atom": 37, "magnetic_order": "none"}, "notes_on_the_results": {"notes": ["Every transition is moved up by 0.70 eV, which makes the least direct gap 4.33 eV, as in HSE06. The band gap in HSE06 is 4.13 eV, and without phonons nothing is absorbed between the two.", "The transition across r²SCAN+rVV10's least direct gap, at a point near k = (0.33, 0.3, −0.23), is weak: its Kane energy 2|p|²/m is 0.16 eV, as a mean over polarisations. The first transition at that point whose mean Kane energy is 1 eV or more lies 1.20 eV higher.", "Some polarisation reaches 1 per μm at 4.37 eV, and at 4.70 eV all of them do, a spread of 0.33 eV. The first polarisation lies at 27° from c and the last at 32° from a, 88° apart.", "Up to 11 eV, the mean ε₂, smoothed by 0.1 eV, has a peak of 7.5 at 8.1 eV.", "Spin–orbit coupling, which is left out, narrows the least direct gap by 0.28 eV, and may move the onsets by as much.", "The remaining notes are on the crystal's structure and ground state.", "The crystal's relaxation moved far from the starting structure."]}, "run_times": {"this_property": ["HSE06 single point with band energies (10 atoms, 3×3×3 k-mesh, bands at 10 k-points): 29 s on 16 vCPUs (Intel Xeon).", "r²SCAN+rVV10 single point with independent-particle optics (10 atoms, 60 k-points, 127 bands, k·p interpolation between the k-points): 48 s on 16 vCPUs (Intel Xeon).", "r²SCAN+rVV10 single point with independent-particle optics (10 atoms, 60 k-points, 1 k-point for the optics, 29 empty bands): 17 s on 16 vCPUs (Intel Xeon).", "Together these used 25 vCPU-minutes."]}}